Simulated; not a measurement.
{"formula": "ScFe2GaC", "space_group": "Cmcm", "property": "Bader charges", "method": {"name": "r²SCAN, with Bader's analysis of the density", "program": "our DFT code", "known_error": "In our tests on over 100 crystals, our DFT code's and VASP's mean charges of an element differed by 0.01 e in the median, and by about 0.3 e at most, in perchlorates, where our DFT code's match a calculation with all the electrons."}, "notes": ["A Bader charge is not an oxidation state: in a salt it's usually smaller, and in an alloy it also counts how the atoms share the space.", "Our own script averages the atoms' charges, and gives any maximum of the density on a bond between two like atoms of a non-metal or metalloid to those atoms.", "Electrons between the atoms, as in an electride, count as an atom's unless the density has a maximum there.", "The remaining notes are on the crystal's structure and ground state.", "r²SCAN puts the magnetic metals Cr, Fe and Co too low in energy beside many of their compounds, so one that has been made can seem unstable, most of all where that element is among its competing phases.", "r²SCAN can give a metal moments that are too large, or that the real one lacks, and can choose the wrong order."], "structure": {"cell": {"a": 3.35, "b": 10.898, "c": 7.2}, "sites": [["Sc", "4c", 0, 0.4712, 0.25], ["Fe", "8f", 0, 0.1612, 0.0496], ["Ga", "4c", 0, 0.7445, 0.25], ["C", "4a", 0, 0, 0]], "relaxed_in": "r²SCAN", "starting_structure": "a calculated one from the Alexandria database"}, "values": {"mean_charges_e": {"Sc": 1.72, "Fe": 0.14, "Ga": -0.44, "C": -1.56}, "mean_basin_volumes_Å3": {"Sc": 10.4, "Fe": 12.8, "Ga": 15.9, "C": 13.7}}, "ground_state": {"method": "r²SCAN", "program": "our DFT code", "energy_above_hull_meV_per_atom": 103, "magnetic_order": "antiferromagnetic"}, "run_times": {"this_property": ["Our DFT code, r²SCAN single point with Bader charges (20 atoms, 330 k-points, spin-polarised): 91 s on 16 vCPUs (Intel Xeon)."]}}